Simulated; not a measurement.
{"formula": "Ag3AsS4", "space_group": "Pmn2_1", "property": "point defect", "of": {"defect": "N on S's site", "site": ["S", "2a", 0, 0.1029, 0.6101]}, "method": {"name": "HSE06 supercell at one k-point, with the atoms held where r²SCAN left them after a search in PBEsol, and corrected for its size", "program": "VASP 6.6.1, with our DFT code for the band gap and the permittivities, and pydefect 0.10.1 for the correction", "known_error": "Only two deep acceptors' levels were checked, which were 0.06 and 0.13 eV deeper than measured."}, "notes": ["Only the nearest neighbours are listed, so longer bonds may be left out.", "The remaining notes are on the crystal's structure and ground state.", "r²SCAN puts Cu's and Ag's filled d levels too high, so such a compound's gap is typically 0.6 to 1.1 eV too narrow, and can close."], "caution": "Some of these results are doubtful; see the notes after them.", "structure": {"cell": {"a": 7.817, "b": 6.987, "c": 6.615}, "sites": [["Ag", "2a", 0, 0.1495, 0], ["Ag", "4b", 0.2327, 0.3096, 0.46], ["As", "2a", 0, 0.8143, 0.4792], ["S", "2a", 0, 0.1029, 0.6101], ["S", "2a", 0, 0.8132, 0.1485], ["S", "4b", 0.2294, 0.6592, 0.5839]], "relaxed_in": "r²SCAN", "starting_structure": "a measured one from the Crystallography Open Database"}, "values": {"host_band_gap_eV": 1.56, "stable_charges": [1, 0, -1], "transition_levels": [{"charges": "+1/0", "above_valence_band_eV": 0.08, "below_conduction_band_eV": 1.48}, {"charges": "0/-1", "above_valence_band_eV": 0.52, "below_conduction_band_eV": 1.04}]}, "ground_state": {"method": "r²SCAN", "program": "our DFT code", "energy_above_hull_meV_per_atom": 0, "magnetic_order": "none"}, "notes_on_the_results": {"notes": ["Charges from +3 to −1 were calculated, in a supercell of 48 atoms whose images lie 9.6 Å apart. There, at one mean-value k-point, away from Γ, VASP relaxed 16 defect structures with PBEsol, and then, with r²SCAN, the best at each charge that the defect held. A relaxation stops, often at its first step in the second functional, once it is predicted to gain under 4 meV more in the first or 8 meV in the second, and that gain is counted. One that runs out of steps may have up to 50 meV left. The size correction (after Kumagai and Oba) uses a static permittivity of 9.7 to 10.3 by axis. Of three sites it is on the one that is lowest at a charge of −1, by 0.04 and 0.11 eV in PBEsol. Its other charges were started only there, and on another site its levels may differ.", "VASP then ran HSE06 on four of the defect's structures and on the perfect cell, with the atoms held. Those are the states that were stable in r²SCAN or might become so, and the hybrid hasn't tested any other charge. The valence-band top is the perfect cell's highest level, moved by r²SCAN's step from its k-point to the true top, and the gap of 1.6 eV is HSE06's by our DFT code.", "As the Fermi level rises through the gap, the defect's charge goes from +1 to 0, then −1. (+1/0) lies 0.08 eV above the valence-band top and 1.48 eV below the conduction-band bottom. (0/−1) lies 0.52 eV above the valence-band top and 1.04 eV below the conduction-band bottom.", "Counting from the valence-band top, the study from r²SCAN's energies, in the same gap, has (0/−1) at 0.68 eV.", "At a charge of −1, it has 1 As at 1.73 Å and 3 Ag at 2.23 Å, where S had 1 As at 2.19 Å and 3 Ag at 2.53 to 2.60 Å. At a charge of 0, with one unpaired electron and 41% of the atoms' spin on one N, it has 1 As at 1.77 Å and 3 Ag at 2.16 to 2.31 Å, where S had 1 As at 2.19 Å and 3 Ag at 2.53 to 2.60 Å. At a charge of +1, it has 1 As at 1.83 Å, 1 S at 1.86 Å and 2 Ag at 2.26 to 2.36 Å, where S had 1 As at 2.19 Å and 3 Ag at 2.53 to 2.60 Å, and lies 0.9 Å off the site, and one S atom has moved 1.0 Å towards the defect's site.", "At a charge of +2, HSE06 leaves a force of 0.9 eV/Å, net of any in the perfect cell, on an atom of a localised state that misses being stable by 0.22 eV, so that state might gain up to some tenths of an eV by relaxing.", "The level (+1/0) lies so near the valence-band top that the charge +1 may not be stable."]}, "run_times": {"this_property": ["Our DFT code, r²SCAN single point (16 atoms, 36 k-points): 10 s on 4 vCPUs (AMD EPYC).", "Our DFT code, HSE06 single point with band energies (16 atoms, 54 k-points, bands at 2 k-points): 3.8 min on 16 vCPUs (AMD EPYC).", "Our DFT code, r²SCAN single point with band energies (16 atoms, 54 k-points, bands at 4 k-points): 17 s on 4 vCPUs (AMD EPYC).", "Our DFT code, r²SCAN DFPT Γ-point phonons, permittivity and Born charges with their ground state (16 atoms, 72 k-points, 294-point k-mesh for the density and further k-points of its own for the field's response): 5.4 min on 16 vCPUs (AMD EPYC).", "pydefect, finite-size charge corrections, 25 runs: 2 to 4 s each on 4 vCPUs (AMD EPYC), summing to 58 s.", "Its runs, timed or not, include those on the perfect crystal, and the semilocal search for the defect's structures."]}}